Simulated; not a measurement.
{"formula": "PdCrO4", "space_group": "Cmcm", "property": "Bader charges", "method": {"name": "r²SCAN, with Bader's analysis of the density", "program": "our DFT code", "known_error": "In our tests on over 100 crystals, our DFT code's and VASP's mean charges of an element differed by 0.01 e in the median, and by about 0.3 e at most, in perchlorates, where our DFT code's match a calculation with all the electrons."}, "notes": ["Sites are numbered by element in the order of the structure's list, and are given only where an element's atoms differ by 0.05 e or more.", "A Bader charge is not an oxidation state: in a salt it's usually smaller, and in an alloy it also counts how the atoms share the space.", "Our own script averages the atoms' charges, and gives any maximum of the density on a bond between two like atoms of a non-metal or metalloid to those atoms.", "The remaining notes are on the crystal's structure and ground state.", "r²SCAN can choose the wrong magnetic order, or give one to a crystal that really has none."], "caution": "The crystal's structure or ground state is in some doubt; see the notes after the results.", "values": {"mean_charges_e": {"Pd": 1.28, "Cr": 2.16, "O": -0.86}, "charges_of_unlike_sites_e": {"O1": -0.8, "O2": -0.92}, "mean_basin_volumes_Å3": {"Pd": 13.4, "Cr": 7.5, "O": 14.2}}, "structure": {"cell": {"a": 5.599, "b": 8.401, "c": 6.603}, "sites": [["Pd", "4a", 0, 0, 0], ["Cr", "4c", 0, 0.3565, 0.25], ["O", "8f", 0, 0.2464, 0.0481], ["O", "8g", 0.2502, 0.4703, 0.25]], "relaxed_in": "r²SCAN", "starting_structure": "a calculated one from the Open Quantum Materials Database"}, "ground_state": {"method": "r²SCAN", "program": "our DFT code", "energy_above_hull_meV_per_atom": 22, "magnetic_order": "antiferromagnetic"}, "notes_on_the_results": {"notes": ["The remaining notes are on the crystal's structure and ground state.", "In its magnetic order, a distortion shifts atoms by up to 0.02 Å, which is averaged out in the structure that is given.", "Without a U, the gap in r²SCAN of a compound with moments on an open d shell can be several times too narrow."]}, "run_times": {"this_property": ["Our DFT code, r²SCAN single point with Bader charges (24 atoms, 144 k-points, spin-polarised): 35 s on 16 vCPUs (Intel Xeon)."]}}